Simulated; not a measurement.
{"formula": "AgInO2", "space_group": "R-3m", "property": "barrier to an ion's migration", "of": {"ion": "Ag", "charge": 1, "mechanism": "vacancy", "path": "the easiest"}, "method": {"name": "r²SCAN in a supercell, on paths from nudged elastic bands in the learned potential PET-MAD", "program": "The DFT code, with UPET 0.3.1 and ASE 3.30 for the paths", "known_error": "For vacancies of singly charged cations in eleven crystals in our tests, plain r²SCAN missed measured barriers by 0.1 eV on average, and at worst by 0.3 eV."}, "notes": ["The barrier is the least energy, above the lowest form of one isolated vacancy, at which the hops that were found join into an endless path. The energy to make the vacancy, its binding to other defects, and zero-point motion are left out.", "The supercell has 64 atoms and repeats every 9.9 Å, with the crystal's lattice held. The vacancy is made by removing Ag⁺, against a uniform background charge, so no polaron goes with it.", "The potential's own values, the neighbours at the saddle and the size corrections come from structures that the learned potential PET-MAD relaxed and DFT didn't. The potential was trained on r²SCAN, and has no notion of charge.", "Each energy has its own size correction, for the strain between the defect and its periodic copies, which the potential finds in a cell of 256 atoms.", "The search follows a limited number of forms and hops, and can miss a lower path.", "Fixed settings of the search for hops, unless a run says otherwise: BFGS relaxes the defect's forms to 0.015 eV/Å or for 150 steps, whichever comes first. A band starts with 5 to 9 images between its ends, and has springs of 1 eV/Å² and the improved tangent. FIRE moves it to 0.3 eV/Å or for 25 steps, and then, with its top image climbing and looser limits for the others, to 0.04 eV/Å or for 80 steps. A band that passes a resting place is split there. A top image that hasn't settled is then moved on its own, by BFGS. A hop is given up if its ends relax to other places, if over 0.12 eV/Å is left on its top image, or if an atom jumps over 2.2 Å between images. In a larger cell BFGS relaxes each form and saddle to 0.01 eV/Å or for 110 steps, with a saddle kept from moving along its band. Any band still running 120 minutes into the search is stopped, and so is any relaxation at 180 minutes.", "Fixed settings of DFT's correction of a hop: it takes up to 10 quasi-Newton steps, which start from the potential's force constants and move no atom over 0.2 Å. They end once the next is predicted to change the energy by under 0.02 eV, or 0.06 after the last that is allowed, and that change is added. A saddle whose first forces reach 0.15 eV/Å (rms) is also tested by a step off it, if any step is left.", "The remaining notes are on the crystal's structure and ground state.", "r²SCAN puts Cu's and Ag's filled d levels too high, so such a compound's gap is typically 0.8 to 1.5 eV too narrow, and can close."], "caution": "Some of these results are doubtful; see the notes after them.", "structure": {"cell": {"a": 3.284, "c": 18.951}, "sites": [["Ag", "3a", 0, 0, 0], ["In", "3b", 0, 0, 0.5], ["O", "6c", 0, 0, 0.11]], "relaxed_in": "r²SCAN", "starting_structure": "a measured one from the Crystallography Open Database"}, "values": {"barrier_eV": 0.46, "path_crosses_the_crystal": "in the ab plane", "hops_calculated_in_DFT": [{"between": "two Ag sites", "length_Å": 3.28, "direction": "along a", "saddle_above_the_lowest_form_eV": 0.46}], "neighbours_of_the_moving_ion": {"at_the_limiting_saddle": "4 O at 2.55 Å and 2 In at 3.28 Å", "nearest_other_atom_there": "Ag at 2.94 Å", "nearest_O_there_had_they_not_moved": "2.65 Å", "nearest_O_when_it_is_on_its_lattice_site": "2 at 2.08 Å"}, "size_correction_in_the_barrier_eV": -0.01, "by_the_learned_potential_alone": {"barrier_eV": 0.38, "energies_along_the_limiting_hop_without_size_correction_eV": [0.0, 0.11, 0.29, 0.37, 0.39, 0.37, 0.29, 0.11, 0.0], "limiting_hop_bows_by_Å": 0.0}}, "ground_state": {"method": "r²SCAN", "program": "dft", "energy_above_hull_meV_per_atom": 0, "magnetic_order": "none"}, "notes_on_the_results": {"notes": ["For the vacancy and the saddle, DFT's energy is that of a structure which the potential relaxed and DFT didn't, since DFT's forces on it were already small.", "On the potential's vacancy and saddle, r²SCAN found forces of 0.05 eV/Å (rms), so small that the energy to be gained by relaxing was only estimated.", "No barrier is given for all three directions, since Ag's sites don't join up in all three directions by hops of up to 6.3 Å, the longest that the search follows.", "In the supercell the potential has 0.39 eV for the saddle that limits its own easiest path, and on the same structures, with no atom moved, a second potential, PET-OMat, has 0.38 eV."]}, "run_times": {"this_property": ["The learned potential PET-MAD, relaxations and nudged elastic bands for a vacancy's hops (63 atoms, at least 1 path, minima and saddles relaxed again with 255 atoms): 48 s on 16 vCPUs (Intel Xeon).", "The learned potential PET-MAD, finite-difference Hessian to precondition DFT's steps, 2 runs (63 atoms): 35 to 38 s each on 4 vCPUs (Intel Xeon).", "r²SCAN single point, 2 runs (63 atoms, 4 k-points, charged cell): 25 to 31 s each on 4 vCPUs (AMD EPYC).", "Together these used 21 vCPU-minutes."]}}